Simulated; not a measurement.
{"formula": "LiLa2ReO6", "space_group": "P2_1/c", "property": "infrared spectrum", "method": {"name": "r²SCAN, from the harmonic vibrations at Γ and the Born charges, with those charges from Berry phases, and with the electronic permittivity in HSE06", "program": "dft", "known_error": "In our tests of r²SCAN on 200 measured infrared and Raman lines of 41 crystals, half of the frequencies were within 1.6% and nine in ten within 7%, soft ones worst, but no intensity was compared with a measurement; none of those tests was on a magnet."}, "notes": ["In our tests HSE06's electronic permittivity was 5% below the measured one in MnO, and 7 to 25% below PBEsol+U's in four oxides.", "By symmetry, the optical modes are 12Ag + 12Bg, seen in Raman spectra alone; and 17Au + 16Bu, seen in infrared spectra alone.", "Only a few kinds of bond are examined in naming a mode's motion, so it may also stretch others.", "The magnetic order has less symmetry than the atoms, and the modes are averaged over its domains, so any splitting that it causes is left out.", "The lines are at their harmonic, transverse frequencies. Stability away from Γ wasn't calculated. Intensities are areas, averaged over directions and for a mole of the formula as it's written. A relative one has the largest as 100, and is null where symmetry forbids the line. Brackets give the direction of the field that is absorbed. Only the main shares of the kinetic energy are given.", "The values leave out spin–orbit coupling.", "The remaining notes are on the crystal's structure and ground state.", "The magnetic orders were compared without spin–orbit coupling, which is strong on Re, and can change which is lowest.", "r²SCAN can choose the wrong magnetic order, or give one to a crystal that really has none."], "caution": "Some of these results are doubtful; see the notes after them.", "structure": {"cell": {"a": 5.603, "b": 5.715, "c": 9.555, "beta": 125.19}, "sites": [["Li", "2a", 0, 0, 0], ["La", "4e", 0.2337, 0.0508, 0.747], ["Re", "2d", 0.5, 0, 0.5], ["O", "4e", 0.1653, 0.1995, 0.4541], ["O", "4e", 0.2637, 0.7224, 0.4551], ["O", "4e", 0.3449, 0.0192, 0.259]], "relaxed_in": "r²SCAN", "starting_structure": "a calculated one from the Materials Project"}, "values": {"infrared_active_lines": 33, "strongest_line_cm-1": 300, "its_intensity_km_per_mol": 999, "total_intensity_km_per_mol": 9632, "highest_polar_longitudinal_frequency_cm-1": 691, "lines": [{"frequency_cm-1": 66, "symmetry": "Au (∥ b)", "relative_intensity": 0, "raman_active": false, "kinetic_energy": "La 64%, Re 26%"}, {"frequency_cm-1": 88, "symmetry": "Ag", "relative_intensity": null, "raman_active": true, "kinetic_energy": "La 93%"}, {"frequency_cm-1": 89, "symmetry": "Au (∥ b)", "relative_intensity": 0, "raman_active": false, "kinetic_energy": "La 73%, Re 22%"}, {"frequency_cm-1": 93, "symmetry": "Bg", "relative_intensity": null, "raman_active": true, "kinetic_energy": "La 96%"}, {"frequency_cm-1": 95, "symmetry": "Bu (⊥ b)", "relative_intensity": 1, "raman_active": false, "kinetic_energy": "La 48%, Re 45%"}, {"frequency_cm-1": 125, "symmetry": "Ag", "relative_intensity": null, "raman_active": true, "kinetic_energy": "La 85%, O 15%"}, {"frequency_cm-1": 133, "symmetry": "Au (∥ b)", "relative_intensity": 20, "raman_active": false, "kinetic_energy": "Re 65%, La 20%", "motion": "shifts ReO₆ groups"}, {"frequency_cm-1": 135, "symmetry": "Bu (⊥ b)", "relative_intensity": 43, "raman_active": false, "kinetic_energy": "La 49%, Re 38%"}, {"frequency_cm-1": 138, "symmetry": "Ag", "relative_intensity": null, "raman_active": true, "kinetic_energy": "La 94%"}, {"frequency_cm-1": 139, "symmetry": "Bg", "relative_intensity": null, "raman_active": true, "kinetic_energy": "La 96%"}, {"frequency_cm-1": 139, "symmetry": "Bu (⊥ b)", "relative_intensity": 27, "raman_active": false, "kinetic_energy": "Re 43%, La 42%"}, {"frequency_cm-1": 148, "symmetry": "Au (∥ b)", "relative_intensity": 24, "raman_active": false, "kinetic_energy": "Re 56%, La 27%, O 16%", "motion": "shifts ReO₆ groups"}, {"frequency_cm-1": 160, "symmetry": "Bu (⊥ b)", "relative_intensity": 28, "raman_active": false, "kinetic_energy": "La 52%, Re 27%, O 20%"}, {"frequency_cm-1": 161, "symmetry": "Bg", "relative_intensity": null, "raman_active": true, "kinetic_energy": "La 78%, O 22%"}, {"frequency_cm-1": 166, "symmetry": "Au (∥ b)", "relative_intensity": 11, "raman_active": false, "kinetic_energy": "La 54%, Re 27%, O 16%"}, {"frequency_cm-1": 177, "symmetry": "Bg", "relative_intensity": null, "raman_active": true, "kinetic_energy": "O 95%", "motion": "turns ReO₆ groups"}, {"frequency_cm-1": 192, "symmetry": "Ag", "relative_intensity": null, "raman_active": true, "kinetic_energy": "O 77%, La 23%", "motion": "turns ReO₆ groups"}, {"frequency_cm-1": 201, "symmetry": "Bg", "relative_intensity": null, "raman_active": true, "kinetic_energy": "O 98%", "motion": "turns ReO₆ groups"}, {"frequency_cm-1": 235, "symmetry": "Au (∥ b)", "relative_intensity": 18, "raman_active": false, "kinetic_energy": "O 50%, Li 44%"}, {"frequency_cm-1": 237, "symmetry": "Ag", "relative_intensity": null, "raman_active": true, "kinetic_energy": "O 98%", "motion": "turns ReO₆ groups"}, {"frequency_cm-1": 241, "symmetry": "Bu (⊥ b)", "relative_intensity": 21, "raman_active": false, "kinetic_energy": "Li 57%, O 40%"}, {"frequency_cm-1": 265, "symmetry": "Au (∥ b)", "relative_intensity": 60, "raman_active": false, "kinetic_energy": "O 84%", "motion": "bends ReO₆ groups"}, {"frequency_cm-1": 275, "symmetry": "Ag", "relative_intensity": null, "raman_active": true, "kinetic_energy": "O 99%", "motion": "turns ReO₆ groups"}, {"frequency_cm-1": 279, "symmetry": "Bg", "relative_intensity": null, "raman_active": true, "kinetic_energy": "O 85%, La 15%", "motion": "turns ReO₆ groups"}, {"frequency_cm-1": 280, "symmetry": "Au (∥ b)", "relative_intensity": 10, "raman_active": false, "kinetic_energy": "Li 56%, O 42%"}, {"frequency_cm-1": 287, "symmetry": "Bu (⊥ b)", "relative_intensity": 30, "raman_active": false, "kinetic_energy": "O 79%, Re 15%", "motion": "bends ReO₆ groups"}, {"frequency_cm-1": 300, "symmetry": "Bu (⊥ b)", "relative_intensity": 100, "raman_active": false, "kinetic_energy": "O 75%, Re 15%", "motion": "bends ReO₆ groups"}, {"frequency_cm-1": 302, "symmetry": "Ag", "relative_intensity": null, "raman_active": true, "kinetic_energy": "O 98%", "motion": "bends ReO₆ groups"}, {"frequency_cm-1": 307, "symmetry": "Au (∥ b)", "relative_intensity": 14, "raman_active": false, "kinetic_energy": "O 90%", "motion": "bends ReO₆ groups"}, {"frequency_cm-1": 309, "symmetry": "Bu (⊥ b)", "relative_intensity": 37, "raman_active": false, "kinetic_energy": "Li 51%, O 47%"}, {"frequency_cm-1": 318, "symmetry": "Bu (⊥ b)", "relative_intensity": 41, "raman_active": false, "kinetic_energy": "Li 63%, O 34%"}, {"frequency_cm-1": 319, "symmetry": "Au (∥ b)", "relative_intensity": 46, "raman_active": false, "kinetic_energy": "O 49%, Li 39%", "motion": "bends ReO₆ groups"}, {"frequency_cm-1": 330, "symmetry": "Au (∥ b)", "relative_intensity": 6, "raman_active": false, "kinetic_energy": "O 61%, Li 31%", "motion": "bends ReO₆ groups"}, {"frequency_cm-1": 332, "symmetry": "Bu (⊥ b)", "relative_intensity": 64, "raman_active": false, "kinetic_energy": "O 81%", "motion": "bends ReO₆ groups"}, {"frequency_cm-1": 344, "symmetry": "Bg", "relative_intensity": null, "raman_active": true, "kinetic_energy": "O 95%", "motion": "bends ReO₆ groups"}, {"frequency_cm-1": 348, "symmetry": "Bu (⊥ b)", "relative_intensity": 99, "raman_active": false, "kinetic_energy": "O 79%", "motion": "bends ReO₆ groups"}, {"frequency_cm-1": 359, "symmetry": "Ag", "relative_intensity": null, "raman_active": true, "kinetic_energy": "O 100%", "motion": "bends ReO₆ groups"}, {"frequency_cm-1": 359, "symmetry": "Au (∥ b)", "relative_intensity": 9, "raman_active": false, "kinetic_energy": "Li 74%, O 24%"}, {"frequency_cm-1": 375, "symmetry": "Bu (⊥ b)", "relative_intensity": 5, "raman_active": false, "kinetic_energy": "Li 68%, O 28%"}, {"frequency_cm-1": 384, "symmetry": "Au (∥ b)", "relative_intensity": 34, "raman_active": false, "kinetic_energy": "O 76%, Li 18%", "motion": "bends ReO₆ groups"}, {"frequency_cm-1": 407, "symmetry": "Bg", "relative_intensity": null, "raman_active": true, "kinetic_energy": "O 100%", "motion": "bends ReO₆ groups"}, {"frequency_cm-1": 421, "symmetry": "Ag", "relative_intensity": null, "raman_active": true, "kinetic_energy": "O 100%", "motion": "bends ReO₆ groups"}, {"frequency_cm-1": 425, "symmetry": "Bu (⊥ b)", "relative_intensity": 12, "raman_active": false, "kinetic_energy": "O 85%", "motion": "bends ReO₆ groups"}, {"frequency_cm-1": 432, "symmetry": "Bg", "relative_intensity": null, "raman_active": true, "kinetic_energy": "O 100%", "motion": "bends ReO₆ groups"}, {"frequency_cm-1": 440, "symmetry": "Au (∥ b)", "relative_intensity": 2, "raman_active": false, "kinetic_energy": "O 88%", "motion": "bends ReO₆ groups"}, {"frequency_cm-1": 525, "symmetry": "Au (∥ b)", "relative_intensity": 22, "raman_active": false, "kinetic_energy": "O 87%", "motion": "stretches Re–O antisymmetrically"}, {"frequency_cm-1": 529, "symmetry": "Bu (⊥ b)", "relative_intensity": 29, "raman_active": false, "kinetic_energy": "O 85%", "motion": "stretches Re–O antisymmetrically"}, {"frequency_cm-1": 538, "symmetry": "Ag", "relative_intensity": null, "raman_active": true, "kinetic_energy": "O 100%", "motion": "stretches Re–O antisymmetrically"}, {"frequency_cm-1": 551, "symmetry": "Ag", "relative_intensity": null, "raman_active": true, "kinetic_energy": "O 100%", "motion": "stretches Re–O antisymmetrically"}, {"frequency_cm-1": 557, "symmetry": "Bu (⊥ b)", "relative_intensity": 27, "raman_active": false, "kinetic_energy": "O 89%", "motion": "stretches Re–O antisymmetrically"}, {"frequency_cm-1": 559, "symmetry": "Bg", "relative_intensity": null, "raman_active": true, "kinetic_energy": "O 100%", "motion": "stretches Re–O antisymmetrically"}, {"frequency_cm-1": 565, "symmetry": "Au (∥ b)", "relative_intensity": 42, "raman_active": false, "kinetic_energy": "O 87%", "motion": "stretches Re–O antisymmetrically"}, {"frequency_cm-1": 575, "symmetry": "Bu (⊥ b)", "relative_intensity": 75, "raman_active": false, "kinetic_energy": "O 91%", "motion": "stretches Re–O antisymmetrically"}, {"frequency_cm-1": 616, "symmetry": "Au (∥ b)", "relative_intensity": 5, "raman_active": false, "kinetic_energy": "O 85%", "motion": "stretches Re–O antisymmetrically"}, {"frequency_cm-1": 633, "symmetry": "Bg", "relative_intensity": null, "raman_active": true, "kinetic_energy": "O 99%", "motion": "stretches Re–O antisymmetrically"}, {"frequency_cm-1": 669, "symmetry": "Bg", "relative_intensity": null, "raman_active": true, "kinetic_energy": "O 100%", "motion": "stretches Re–O symmetrically"}, {"frequency_cm-1": 726, "symmetry": "Ag", "relative_intensity": null, "raman_active": true, "kinetic_energy": "O 100%", "motion": "stretches Re–O symmetrically"}]}, "ground_state": {"method": "r²SCAN", "program": "dft", "energy_above_hull_meV_per_atom": 35, "magnetic_order": "antiferromagnetic"}, "notes_on_the_results": {"notes": ["The second strongest line, at 348 cm⁻¹, is 99% as strong as the strongest, so a small error could make them change places.", "The Born charges, as means over directions and each element's atoms, are 1.41 for Li, 4.32 for La, 5.10 for Re and −2.52 for O. A line's dipole needn't follow from the mean Born charges, since their principal values run from 3.76 to 5.99 for Re and from −3.88 to −1.85 for O.", "The remaining notes are on the crystal's structure and ground state.", "Without a U, the gap in r²SCAN of a compound with moments on an open d shell can be several times too narrow."]}, "run_times": {"this_property": ["r²SCAN finite-difference Γ-point phonons with their ground state (40 atoms, 90 k-points, spin-polarised): 2.2 h on 16 vCPUs (Intel Xeon).", "r²SCAN single point with Berry-phase polarisation, 61 runs (40 atoms, 5×5×5 k-mesh, spin-polarised): 2.1 to 8.8 min each on 16 vCPUs, summing to 4.6 h.", "HSE06 single point (40 atoms, 16 k-points, spin-polarised): 3.6 min on 16 vCPUs (Intel Xeon).", "HSE06 DFPT permittivity and Born charges with their ground state (40 atoms, 16 k-points, further k-points of its own for the field's response, spin-polarised): 29 min on 32 vCPUs (Intel Xeon).", "Together these used 125 vCPU-hours."]}}